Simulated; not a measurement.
{"formula": "YBi2O4Te", "space_group": "P4/mmm", "property": "Bader charges", "method": {"name": "r²SCAN, with Bader's analysis of the density", "program": "our DFT code", "known_error": "In our tests on over 100 crystals, our DFT code's and VASP's mean charges of an element differed by 0.01 e in the median, and by about 0.3 e at most, in perchlorates, where our DFT code's match a calculation with all the electrons."}, "notes": ["A Bader charge is not an oxidation state: in a salt it's usually smaller, and in an alloy it also counts how the atoms share the space.", "Our own script averages the atoms' charges, and gives any maximum of the density on a bond between two like atoms of a non-metal or metalloid to those atoms.", "Electrons between the atoms, as in an electride, count as an atom's unless the density has a maximum there.", "The values leave out spin–orbit coupling."], "structure": {"cell": {"a": 3.846, "c": 10.193}, "sites": [["Y", "1a", 0, 0, 0], ["Bi", "2h", 0.5, 0.5, 0.2453], ["O", "4i", 0, 0.5, 0.1358], ["Te", "1b", 0, 0, 0.5]], "relaxed_in": "r²SCAN", "starting_structure": "a calculated one from the Alexandria database"}, "values": {"mean_charges_e": {"Y": 2.29, "Bi": 1.78, "O": -1.32, "Te": -0.56}, "mean_basin_volumes_Å3": {"Y": 12.0, "Bi": 21.2, "O": 13.4, "Te": 42.7}}, "ground_state": {"method": "r²SCAN", "program": "our DFT code", "energy_above_hull_meV_per_atom": 6, "magnetic_order": "none"}, "run_times": {"this_property": ["Our DFT code, r²SCAN single point with Bader charges (8 atoms, 588 k-points): 12 s on 4 vCPUs (AMD EPYC)."]}}